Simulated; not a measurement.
{"formula": "Y4MnOS6", "space_group": "P6_3mc", "property": "refractive index and optical absorption", "method": {"name": "r²SCAN by independent particles, moved to HSE06's gap, without excitons, local fields, phonons or spin–orbit coupling", "program": "dft", "known_error": "We have no test on magnets, and in our tests on 54 other crystals with direct gaps over 1.2 eV, it missed the refractive index measured below the gap by 3% on average."}, "notes": ["In a magnet one shift for all transitions is crude, and those within an ion's own shell, which colour many such crystals, are missing.", "The onsets share the error of HSE06's gap. In our tests on eight chalcogenides of divalent manganese, HSE06 missed the measured gap by 0.3 eV on average, and was about 1 eV too narrow in the one oxide.", "Coordinates of k are in the reciprocal axes of the conventional cell.", "The remaining notes are on the crystal's structure and ground state.", "r²SCAN can choose the wrong magnetic order, or give one to a crystal that really has none."], "caution": "The crystal's structure or ground state is in some doubt; see the notes after the results.", "structure": {"cell": {"a": 9.089, "c": 6.547}, "sites": [["Y", "2b", "1/3", "2/3", 0], ["Y", "6c", 0.2001, 0.7999, 0.4685], ["Mn", "2a", 0, 0, 0.2978], ["O", "2b", "1/3", "2/3", 0.3418], ["S", "6c", 0.1274, 0.8726, 0.0728], ["S", "6c", 0.4663, 0.5337, 0.745]], "relaxed_in": "r²SCAN", "starting_structure": "a guess, made by putting other elements into another crystal's structure, and relaxing or resizing it with learned potentials"}, "values": {"refractive_index_at_long_wavelengths": 2.5, "electronic_permittivity": 6.23, "refractive_index_at_589_nm": 2.62, "refractive_index_at_589_nm_by_polarisation": {"across c": 2.6, "along c": 2.66}, "birefringence_at_long_wavelengths": 0.051, "birefringence_at_589_nm": 0.068, "abbe_number": 16, "onset_of_direct_absorption_at_1_per_μm_eV": 3.26, "onset_above_band_gap_eV": 0.13, "onset_of_direct_absorption_at_10_per_μm_eV": 4.1, "direct_absorption_at_589_nm_per_μm": 0, "efficiency_of_an_ideal_solar_cell_0.5_μm_thick_by_direct_absorption_percent": 2.3}, "ground_state": {"method": "r²SCAN", "program": "dft", "energy_above_hull_meV_per_atom": 53, "magnetic_order": "antiferromagnetic"}, "notes_on_the_results": {"notes": ["Every transition is moved up by 1.08 eV, which makes the least direct gap 3.26 eV, as in HSE06. The band gap in HSE06 is 3.13 eV, and without phonons nothing is absorbed between the two.", "The transition across r²SCAN's least direct gap, at a point near k = (0.4, 0.13, 0.48), is weak: its Kane energy 2|p|²/m is 0.06 eV, as a mean over polarisations (0.03 across c and 0.13 along c). The first transition at that point whose mean Kane energy is 1 eV or more lies 2.03 eV higher.", "The polarisations' onsets lie close together: their spread, from where one reaches 1 per μm to where all do, is 0.02 eV.", "Up to 10 eV, the mean ε₂, smoothed, has peaks of 1.2 at 3.5 eV and 12 at 6.2 eV.", "Sunlight (AM1.5G) offers 1.2 mA/cm² above the band gap of 3.13 eV, of which a film 500 nm thick on a mirror, with no reflection at its front, absorbs 0.9 by direct transitions. With only the radiative loss of a perfect absorber with that gap, a film's efficiency would be 2.3%.", "The remaining notes are on the crystal's structure and ground state.", "Without a U, the gap in r²SCAN of a compound with moments on an open d shell can be several times too narrow."]}, "run_times": {"this_property": ["HSE06 single point with band energies (24 atoms, 36 k-points, bands at 4 k-points, spin-polarised): 3.5 min on 16 vCPUs (AMD EPYC).", "r²SCAN single point with independent-particle optics, 2 runs (24 atoms, 96 k-points, spin-polarised): 59 s (1 k-point for the optics, 88 empty bands) and 19 min (141 empty bands) on 16 vCPUs (AMD EPYC).", "Together these used 6.3 vCPU-hours."]}}